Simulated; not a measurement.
{"material": "WSeS on SnS", "family": "stacked monolayers of unlike semiconductors", "design": {"first": "SnS", "second": "WSeS"}, "what": "The band offsets of one monolayer on another. The barrier for an electron is the second sheet's conduction edge less the first's, and for a hole the first's valence edge less the second's. Where a sheet's two faces are of different elements, the one named last faces the other sheet. A polar sheet's free structure may be given either way up. No sheet's stability was tested. Structures are Cartesian, in Å.", "method": "Each free sheet is relaxed in r²SCAN+rVV10 within its structure type, after a rough relaxation in PBEsol. Its band edges against the vacuum are HSE06's, with r²SCAN's shift by spin–orbit coupling. A slightly strained common cell, relaxed in r²SCAN+rVV10, adds the dipole that joining makes. It stands for a twisted or incommensurate stack, on which the spacing and binding depend. The sheets' mixing of states and screening of each other are left out, as are excitons, and an alloy is one ordered cell. All is in VASP, without spin polarisation.", "check_against_measurements": {"summary": "No barrier for electrons was scored against a measurement in this family. Five between dichalcogenides of Mo, W or Pt were missed by 0.07 eV on average (Baranowski 2017, Li 2021, Catanzaro 2023, Zhao 2024, Zhang 2025). The one that was found for another sheet, from MoS₂ into BN, is converted from two measurements for holes that disagree (Xing 2020, Huberich 2026), and the calculation is 1.3 eV under their mean. The barrier for holes failed its check, mostly through doubtful measurements that it missed by up to 2.8 eV, as from WSe₂ into SnS₂ (Zribi 2019). It was 0.4 to 0.5 eV too small into BN from three dichalcogenides (Ulstrup 2019, Sushko 2020, Magorrian 2022), and 0.4 too large from MoSe₂ into PbI₂ (Xiao 2020). From WS₂ into GaS it is 0.97 eV, against 0.58 for stoichiometric GaS and 0.92 for a sulphur-poor film (Lu 2021). The least change below is a guess from those misses. No binding energy was checked.", "properties": {"barrier for electrons": {"bar": "unchecked", "least_change_taken_as_resolved": "0.6 eV"}}, "failed": {"barrier for holes": "an error in a change of 1.12 eV, against a bar of 0.35 and 1.07 for predicting no change, mostly through three doubtful measurements among nine"}}, "first": {"name": "SnS", "formula": "SnS", "structure_type": "puckered, like black phosphorus", "edges_against_the_facing_vacuum_eV": {"r2SCAN": {"valence": -4.925, "conduction": -3.03}, "HSE06": {"valence": -5.128, "conduction": -2.912}, "HSE06_with_spin_orbit_shift": {"valence": -5.123, "conduction": -2.997}}, "edges_in_this_cell's_zone": ["0.56 Å⁻¹ from Γ", "0.66 Å⁻¹ from Γ"], "gap_eV": 2.126, "least_direct_gap_eV": 2.324, "vacuum_rise_from_far_to_facing_side_eV": -0.0, "before_relaxing": {"symbols": ["Sn", "S", "Sn", "S"], "cell": [[4.026, 0.0, 0.0], [0.0, 4.4408, 0.0], [0.0, 0.0, 16.5864]], "positions": [[0.0, 0.177632, 9.5864], [2.013, 2.042768, 9.5864], [2.013, 2.398032, 7.0], [0.0, -0.177632, 7.0]]}, "relaxed": {"symbols": ["Sn", "S", "Sn", "S"], "cell": [[3.966142, 0.0, 0.0], [0.0, 4.347258, 0.0], [0.0, 0.0, 16.953471]], "positions": [[0.0, 0.215361, 9.953471], [1.983071, 1.958268, 9.53263], [1.983071, 2.38899, 7.0], [0.0, 4.131897, 7.420841]]}}, "second": {"name": "WSeS", "formula": "WSeS", "structure_type": "trigonal prisms, like MoS₂", "edges_against_the_facing_vacuum_eV": {"r2SCAN": {"valence": -5.966, "conduction": -4.127}, "HSE06": {"valence": -6.168, "conduction": -3.981}, "HSE06_with_spin_orbit_shift": {"valence": -5.938, "conduction": -4.034}}, "edges_in_this_cell's_zone": ["K", "K"], "gap_eV": 1.904, "least_direct_gap_eV": 1.904, "vacuum_rise_from_far_to_facing_side_eV": 0.709, "before_relaxing": {"symbols": ["S", "W", "Se"], "cell": [[3.1702, 0.0, 0.0], [-1.5851, 2.745474, 0.0], [0.0, 0.0, 17.387262]], "positions": [[0.0, 1.830316, 7.0], [0.0, 0.0, 8.583144], [0.0, 1.830316, 10.387262]]}, "relaxed": {"symbols": ["S", "W", "Se"], "cell": [[3.237731, 0.0, 0.0], [-1.618866, 2.803957, 0.0], [0.0, 0.0, 17.230382]], "positions": [[-0.0, 1.869305, 7.0], [-0.0, 0.0, 8.529773], [-0.0, 1.869305, 10.230382]]}}, "alignment": "type II, with electrons in WSeS and holes in SnS, 1.18 eV apart", "barriers_from_first_into_second_eV": {"electron": -0.946, "hole": 0.723}, "stack": {"principal_strains": [[0.006, -0.0057], [0.0058, -0.0059]], "spacing_A": 3.331, "rigid_binding_meV_per_A2": 19.05, "rise_of_second_sheet_by_the_dipole_eV": 0.092, "before_relaxing": {"symbols": ["Sn", "S", "Sn", "S", "Sn", "S", "Sn", "S", "Sn", "S", "Sn", "S", "Sn", "S", "Sn", "S", "Sn", "S", "Sn", "S", "Sn", "S", "Sn", "S", "Sn", "S", "Sn", "S", "Sn", "S", "Sn", "S", "Sn", "S", "Sn", "S", "Sn", "S", "Sn", "S", "S", "W", "Se", "S", "W", "Se", "S", "W", "Se", "S", "W", "Se", "S", "W", "Se", "S", "W", "Se", "S", "W", "Se", "S", "W", "Se", "S", "W", "Se", "S", "W", "Se", "S", "W", "Se", "S", "W", "Se", "S", "W", "Se", "S", "W", "Se", "S", "W", "Se", "S", "W", "Se", "S", "W", "Se", "S", "W", "Se", "S", "W", "Se"], "cell": [[11.721635, 0.0, 0.0], [-1.472127, 14.713493, 0.0], [0.0, 0.0, 24.062853]], "positions": [[8.923263, 2.796919, 9.953471], [6.312093, 3.088478, 9.53263], [5.992854, 2.796919, 7.0], [6.020437, 0.14578, 7.420841], [4.229071, 14.567713, 9.953471], [3.090028, 0.14578, 9.53263], [1.298662, 14.567713, 7.0], [1.326245, 11.916574, 7.420841], [9.506576, 8.682316, 9.953471], [6.895406, 8.973876, 9.53263], [6.576167, 8.682316, 7.0], [6.60375, 6.031177, 7.420841], [6.284511, 5.739617, 9.953471], [3.673341, 6.031177, 9.53263], [3.354102, 5.739617, 7.0], [3.381685, 3.088478, 7.420841], [3.062446, 2.796919, 9.953471], [0.451276, 3.088478, 9.53263], [0.132037, 2.796919, 7.0], [0.15962, 0.14578, 7.420841], [10.089888, 14.567713, 9.953471], [8.950846, 0.14578, 9.53263], [7.15948, 14.567713, 7.0], [7.187062, 11.916574, 7.420841], [6.867823, 11.625015, 9.953471], [4.256654, 11.916574, 9.53263], [3.937415, 11.625015, 7.0], [3.964997, 8.973876, 7.420841], [3.645758, 8.682316, 9.953471], [1.034588, 8.973876, 9.53263], [0.715349, 8.682316, 7.0], [0.742932, 6.031177, 7.420841], [0.423693, 5.739617, 9.953471], [9.534158, 6.031177, 9.53263], [9.214919, 5.739617, 7.0], [9.242502, 3.088478, 7.420841], [1.007006, 11.625015, 9.953471], [10.117471, 11.916574, 9.53263], [9.798232, 11.625015, 7.0], [9.825815, 8.973876, 7.420841], [7.888095, 10.75339, 13.832471], [8.324236, 12.56031, 15.362244], [7.888095, 10.75339, 17.062853], [8.814945, 7.655812, 13.832471], [9.251086, 9.462732, 15.362244], [8.814945, 7.655812, 17.062853], [9.741795, 4.558235, 13.832471], [10.177936, 6.365155, 15.362244], [9.741795, 4.558235, 17.062853], [10.668644, 1.460657, 13.832471], [11.104785, 3.267577, 15.362244], [10.668644, 1.460657, 17.062853], [4.725974, 11.527784, 13.832471], [5.162115, 13.334704, 15.362244], [4.725974, 11.527784, 17.062853], [5.652824, 8.430206, 13.832471], [6.088965, 10.237127, 15.362244], [5.652824, 8.430206, 17.062853], [6.579673, 5.332629, 13.832471], [7.015814, 7.139549, 15.362244], [6.579673, 5.332629, 17.062853], [7.506523, 2.235051, 13.832471], [7.942664, 4.041972, 15.362244], [7.506523, 2.235051, 17.062853], [6.961246, 13.850967, 13.832471], [8.869514, 0.944394, 15.362244], [6.961246, 13.850967, 17.062853], [1.563853, 12.302178, 13.832471], [1.999994, 14.109099, 15.362244], [1.563853, 12.302178, 17.062853], [2.490703, 9.204601, 13.832471], [2.926844, 11.011521, 15.362244], [2.490703, 9.204601, 17.062853], [3.417552, 6.107023, 13.832471], [3.853693, 7.913944, 15.362244], [3.417552, 6.107023, 17.062853], [4.344402, 3.009446, 13.832471], [4.780543, 4.816366, 15.362244], [4.344402, 3.009446, 17.062853], [3.799125, 14.625361, 13.832471], [5.707393, 1.718789, 15.362244], [3.799125, 14.625361, 17.062853], [-0.671418, 9.978995, 13.832471], [-0.235277, 11.785916, 15.362244], [-0.671418, 9.978995, 17.062853], [0.255431, 6.881418, 13.832471], [0.691572, 8.688338, 15.362244], [0.255431, 6.881418, 17.062853], [1.182281, 3.78384, 13.832471], [1.618422, 5.590761, 15.362244], [1.182281, 3.78384, 17.062853], [2.10913, 0.686263, 13.832471], [2.545271, 2.493183, 15.362244], [2.10913, 0.686263, 17.062853], [10.123367, 13.076573, 13.832471], [0.31, 0.17, 15.362244], [10.123367, 13.076573, 17.062853]]}, "relaxed": {"symbols": ["Sn", "S", "Sn", "S", "Sn", "S", "Sn", "S", "Sn", "S", "Sn", "S", "Sn", "S", "Sn", "S", "Sn", "S", "Sn", "S", "Sn", "S", "Sn", "S", "Sn", "S", "Sn", "S", "Sn", "S", "Sn", "S", "Sn", "S", "Sn", "S", "Sn", "S", "Sn", "S", "S", "W", "Se", "S", "W", "Se", "S", "W", "Se", "S", "W", "Se", "S", "W", "Se", "S", "W", "Se", "S", "W", "Se", "S", "W", "Se", "S", "W", "Se", "S", "W", "Se", "S", "W", "Se", "S", "W", "Se", "S", "W", "Se", "S", "W", "Se", "S", "W", "Se", "S", "W", "Se", "S", "W", "Se", "S", "W", "Se", "S", "W", "Se"], "cell": [[11.721635, 0.0, 0.0], [-1.472127, 14.713493, 0.0], [0.0, 0.0, 23.507947]], "positions": [[8.931816, 2.791339, 9.95468], [6.294499, 3.102902, 9.571291], [5.999166, 2.798514, 7.017328], [6.020149, 0.159143, 7.363046], [4.262304, 14.57187, 9.906697], [3.09299, 0.139043, 9.562045], [1.308653, 14.563685, 7.013631], [1.315581, 11.921214, 7.379356], [9.522221, 8.686924, 9.948344], [6.890455, 8.989014, 9.563079], [6.587882, 8.684587, 7.011849], [6.601403, 6.041557, 7.363741], [6.295135, 5.760274, 9.905811], [3.658233, 6.031736, 9.538188], [3.360375, 5.732973, 7.0], [3.369337, 3.093985, 7.399661], [3.049683, 2.786058, 9.940246], [0.41826, 3.071247, 9.545717], [0.131522, 2.788356, 7.004462], [0.15768, 0.149152, 7.402517], [10.106386, 14.566337, 9.949006], [8.947674, 0.15396, 9.558476], [7.175125, 14.565544, 7.007052], [7.177638, 11.930075, 7.401354], [6.867572, 11.634914, 9.94351], [4.229987, 11.917956, 9.547613], [3.948212, 11.618212, 7.006464], [3.963028, 8.979329, 7.397364], [3.665779, 8.674907, 9.942038], [1.028922, 8.954464, 9.562948], [0.724507, 8.67318, 7.014823], [0.736923, 6.032218, 7.387089], [0.441959, 5.717454, 9.930126], [9.52875, 6.038347, 9.567705], [9.227686, 5.735752, 7.015637], [9.227511, 3.100033, 7.404271], [1.006067, 11.604002, 9.918568], [10.09259, 11.916394, 9.556075], [9.806593, 11.620091, 7.01195], [9.824148, 8.978961, 7.397685], [7.896877, 10.741004, 13.259578], [8.322273, 12.56028, 14.783971], [7.8888, 10.75092, 16.48801], [8.812127, 7.647347, 13.263939], [9.256283, 9.461268, 14.793277], [8.815446, 7.653759, 16.498111], [9.742558, 4.557753, 13.259602], [10.177248, 6.36649, 14.797205], [9.747664, 4.553564, 16.496899], [10.667155, 1.459355, 13.254175], [11.10563, 3.270135, 14.787182], [10.667672, 1.458838, 16.487821], [4.726787, 11.525508, 13.257226], [5.160962, 13.335, 14.794035], [4.733045, 11.522746, 16.494293], [5.653856, 8.420981, 13.255203], [6.091047, 10.235159, 14.785759], [5.652101, 8.430456, 16.493365], [6.581713, 5.32057, 13.28527], [7.01474, 7.138886, 14.798654], [6.579024, 5.328048, 16.502743], [7.502428, 2.229704, 13.263241], [7.946841, 4.038043, 14.800745], [7.514505, 2.228595, 16.500545], [6.954929, 13.847431, 13.251498], [8.868841, 0.943645, 14.787103], [6.964038, 13.846998, 16.489295], [1.568872, 12.312881, 13.283238], [1.992667, 14.11651, 14.813591], [1.562399, 12.29891, 16.507077], [2.484666, 9.209805, 13.269227], [2.928776, 11.017748, 14.799141], [2.493313, 9.204959, 16.498386], [3.417968, 6.107076, 13.259557], [3.853581, 7.918944, 14.791095], [3.412748, 6.111582, 16.495417], [4.353569, 3.007312, 13.272769], [4.777813, 4.818575, 14.802283], [4.340564, 3.009621, 16.50355], [3.78465, 14.625118, 13.289303], [5.708123, 1.721738, 14.807775], [3.801394, 14.620964, 16.507947], [-0.664938, 9.980287, 13.25912], [-0.233917, 11.790346, 14.797003], [-0.673418, 9.981968, 16.500143], [0.25168, 6.89047, 13.271073], [0.688927, 8.69611, 14.802276], [0.254426, 6.88058, 16.499086], [1.185494, 3.784861, 13.254731], [1.615999, 5.597247, 14.79095], [1.181385, 3.784819, 16.490209], [2.110868, 0.68616, 13.258527], [2.546096, 2.497361, 14.792969], [2.098566, 0.693212, 16.500543], [10.125642, 13.076261, 13.257712], [0.308682, 0.174692, 14.78816], [10.118432, 13.077856, 16.489646]]}}, "run_times": ["r²SCAN+rVV10 relaxation of a free sheet in VASP, on 8×8 k-points (4 atoms): 1,563 s on 16 vCPUs (AMD EPYC).", "r²SCAN and HSE06 bands of a free sheet in VASP, on 12×12 k-points (4 atoms): 526 s on 16 vCPUs (AMD EPYC).", "r²SCAN bands of a free sheet with spin–orbit coupling in VASP, on 36×36 k-points, 2 runs (3 to 4 atoms): 524 to 2,094 s each on 16 vCPUs (AMD EPYC).", "r²SCAN+rVV10 relaxation of a free sheet in VASP, on 10×10 k-points (3 atoms): 328 s on 16 vCPUs (Intel Xeon).", "r²SCAN and HSE06 bands of a free sheet in VASP, on 18×18 k-points (3 atoms): 591 s on 16 vCPUs (AMD EPYC).", "r²SCAN+rVV10 search for the stack's spacing in VASP, on 2×2 k-points (97 atoms): 8,108 s on 60 vCPUs (AMD EPYC).", "r²SCAN+rVV10 relaxation of the stack in VASP, on 2×2 k-points, 2 runs (97 atoms): 1,098 to 2,732 s each on 60 vCPUs (Intel Xeon).", "r²SCAN+rVV10 energy and dipole of the stack in VASP, on 2×2 k-points (97 atoms): 956 s on 60 vCPUs (Intel Xeon).", "r²SCAN+rVV10 energy and dipole of the stack's lower sheet in VASP, on 2×2 k-points (40 atoms): 735 s on 60 vCPUs (Intel Xeon).", "r²SCAN+rVV10 energy and dipole of the stack's upper sheet in VASP, on 2×2 k-points (57 atoms): 569 s on 60 vCPUs (Intel Xeon)."]}